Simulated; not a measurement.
{"formula": "Ba7Nb4MoO20", "space_group": "P3m1", "property": "band gap under pressure", "method": {"name": "r²SCAN, from cells of slightly less and more volume with the shape and atoms relaxed, at 0 K", "program": "dft", "known_error": "In our tests of r²SCAN on nine mostly stiff crystals without moments, the gap's dE/d ln V was on average 1.0 eV from the measured one and its dE/dP 7 meV per GPa, though a soft crystal's error per GPa can be many times that."}, "notes": ["The remaining notes are on the crystal's structure and ground state.", "The gap in r²SCAN is typically 20 to 30% too narrow, by our tests."], "caution": "Some of these results are doubtful; see the notes after them.", "structure": {"cell": {"a": 5.88, "c": 16.598}, "sites": [["Ba", "1a", 0, 0, 0], ["Ba", "1a", 0, 0, 0.2677], ["Ba", "1a", 0, 0, 0.5632], ["Ba", "1b", "1/3", "2/3", 0.4521], ["Ba", "1b", "1/3", "2/3", 0.7016], ["Ba", "1c", "2/3", "1/3", 0.0977], ["Ba", "1c", "2/3", "1/3", 0.8483], ["Nb", "1a", 0, 0, 0.7767], ["Nb", "1b", "1/3", "2/3", 0.179], ["Nb", "1b", "1/3", "2/3", 0.9257], ["Nb", "1c", "2/3", "1/3", 0.6245], ["Mo", "1c", "2/3", "1/3", 0.3702], ["O", "1b", "1/3", "2/3", 0.2907], ["O", "1c", "2/3", "1/3", 0.2636], ["O", "3d", 0.1625, 0.8375, 0.1428], ["O", "3d", 0.1632, 0.8368, 0.8422], ["O", "3d", 0.4946, 0.5054, 0.9784], ["O", "3d", 0.5061, 0.4939, 0.5695], ["O", "3d", 0.831, 0.169, 0.4046], ["O", "3d", 0.8375, 0.1625, 0.7053]], "relaxed_in": "r²SCAN", "starting_structure": "a calculated one from the Materials Project"}, "values": {"gap_slope_with_pressure_meV_per_GPa": null, "gap_slope_with_log_volume_eV": null, "least_direct_gap_slope_with_log_volume_eV": null, "hydrostatic_bulk_modulus_GPa": 93.3}, "ground_state": {"method": "r²SCAN", "program": "dft", "energy_above_hull_meV_per_atom": 7, "band_gap_eV": 2.96, "magnetic_order": "none"}, "notes_on_the_results": {"notes": ["With 2% less and more volume (steps of 0.02 in ln V), and the shape and atoms relaxed, the pressure changes by +1.98 and −1.75 GPa, which is a bulk modulus of 93.3 GPa. Each 1% of volume changes a by 0.32% and c by 0.36%.", "The r²SCAN gap changes by −20 meV when squeezed and by +30 meV when stretched. Those make no single slope. The squeezed side alone gives a dE/d ln V of 0.99 eV and the stretched side 1.49, and neither counts as a result.", "The least direct gap changes by −28 meV when squeezed and by +37 meV when stretched. Those make no single slope. The squeezed side alone gives a dE/d ln V of 1.39 eV and the stretched side 1.87, and neither counts as a result.", "Its elastic constants didn't settle whether the structure is mechanically stable, and these results are for it with its symmetry kept."]}, "run_times": {"this_property": ["r²SCAN relaxation in a fixed cell, 5 runs (32 atoms, 144 k-points): from 1.9 min (4 steps) to 4.8 min (8 steps) on 16 vCPUs, summing to 17 min.", "r²SCAN single point with band energies, 3 runs (32 atoms, 36 k-points, bands at 20 k-points): 21 to 38 s each on 16 vCPUs, summing to 92 s.", "Together these used 4.9 vCPU-hours."]}}